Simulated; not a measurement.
{"formula": "LaAg2F6", "space_group": "C2/m", "property": "surface energy and work function", "of": {"face": "(0 0 1)", "termination": "Ag, with F at 0.27 Å beneath it as cut"}, "method": {"name": "r²SCAN on a slab", "program": "dft", "known_error": "In our r²SCAN tests on four faces of Fe and Ni, work functions were 0.25 to 1.0 eV too low, and Fe's mean surface energy matched measurement; other magnets' are untested."}, "notes": ["The slab was started in the crystal's magnetic order, and no other was tried at the face.", "The surface stress is rough: in our test on one face of a metal, it went from 0.8 to 1.9 N/m with the mesh and the thickness.", "The moments are sizes, for each element's outermost atoms, however deep those lie. Each is within a sphere whose radius is about 0.4 of its atom's shortest bond, so a change in that bond at the face changes the value by that alone.", "The cut breaks 8.0 Ag–F (2.19 Å) bonds per nm², besides 8.0 Ag–F (2.75 Å) contacts, for the two new faces together.", "The slab is bare and stoichiometric. A learned potential (PET-OMat) chose its cut and starting positions, from which r²SCAN relaxed it. A reconstruction may have been missed, and no other thickness was tried.", "The remaining notes are on the crystal's structure and ground state.", "Without a U, r²SCAN can turn an insulating oxide or halide with moments into a metal.", "r²SCAN can give a metal moments that are too large, or that the real one lacks, and can choose the wrong order."], "caution": "Some of these results are doubtful; see the notes after them.", "structure": {"cell": {"a": 11.763, "b": 4.274, "c": 7.569, "beta": 124.77}, "sites": [["Ag", "4i", 0.1852, 0, 0.6304], ["La", "2a", 0, 0, 0], ["F", "4i", 0.005, 0, 0.6961], ["F", "4i", 0.2439, 0, 0.3269], ["F", "4i", 0.3772, 0, 0.955]], "relaxed_in": "r²SCAN", "starting_structure": "a calculated one from the Alexandria database", "slab": {"atoms": 18, "thickness_A": 12.4, "surface_cell": {"a": 4.27, "b": 6.26, "gamma": 110.0}}}, "values": {"surface_energy_J_per_m2": 0.33, "work_function_eV": 6.79, "tensile_surface_stress_averaged_over_directions_N_per_m": -0.3, "outer_atoms_move_out_from_slab_middle_A": {"Ag": -0.72}, "moment_within_spheres_of_topmost_atoms_μB": {"Ag": 0.23}, "their_moment_within_spheres_in_the_crystal_μB": {"Ag": 0.32}}, "ground_state": {"method": "r²SCAN", "program": "dft", "energy_above_hull_meV_per_atom": 107, "magnetic_order": "ferromagnetic", "kind_of_order_is_decided_in_this_method": false}, "notes_on_the_results": {"notes": ["The atoms of so soft a crystal can stay where the learned potential left them, with forces under the limit, so the outer atoms' moves are unsure.", "The remaining notes are on the crystal's structure and ground state.", "Started from a learned potential's guess instead, DFT relaxes the crystal into another form, with space group C2/m and 17.34 Å³ per atom, which is 11 meV per atom lower, and which the energy above the hull doesn't count.", "The magnetic order is undecided, since the lowest states are too close to rank with confidence."]}, "run_times": {"this_property": ["The learned potential PET-OMat, first guess at the structure, which DFT may not use (9 atoms): 9 s on 4 vCPUs (AMD EPYC).", "The learned potential PET-OMat, screening and relaxations of candidate slabs, 3 runs (at most 96 atoms): from 56 s (1 face) to 3.4 min (14 faces) on 16 vCPUs, summing to 6.4 min.", "r²SCAN relaxation in a fixed cell, 3 runs (spin-polarised, cell with vacuum): from 30 s (18 atoms, 81 k-points, 6 steps) to 4.1 min (45 atoms, 20 k-points, 12 steps) on 16 vCPUs, summing to 5.7 min.", "r²SCAN single point, 6 runs (spin-polarised): from 42 s (18 atoms, 169 k-points, cell with vacuum) to 3.8 min (45 atoms, 48 k-points, cell with vacuum) on 16 vCPUs, summing to 9.9 min.", "r²SCAN single point with band energies (45 atoms, 48 k-points, bands at 17 k-points, spin-polarised, cell with vacuum): 2.8 min on 16 vCPUs (Intel Xeon).", "Together these used 6.6 vCPU-hours.", "These runs were for 3 cuts of its faces together."]}}